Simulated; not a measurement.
{"formula": "AuSn4P2", "space_group": "C2/m", "property": "relaxed structure and formation energy", "method": {"name": "r²SCAN+rVV10", "program": "dft"}, "notes": ["A learned potential took the relaxation's first steps, and DFT finished it. No distortion of lower symmetry was looked for, except any that an order of spins or orbitals brings, so the crystal may be unstable against one.", "The values with spin–orbit coupling rest on a further run, with no atom moved. All the others leave it out.", "The hull is built from a list of measured and predicted phases of these elements, in the same method. Most of those were relaxed by a learned potential and then loosely by DFT, which in a few left the potential's cell as it was.", "In our tests the cohesive energies of 22 transition metals missed by 0.4 eV per atom on average, and a compound carries its elements' errors in proportion.", "The states at the Fermi level are averaged over about 0.1 eV.", "A label such as Sn1 counts that element's sites, in the structure's order.", "The formation energy is relative to fcc Au, grey Sn and black P (measured enthalpies usually start from red P or else from white P, which lies higher).", "Our list of phases has no other structure of this formula, so none was compared."], "structure": {"cell": {"a": 14.684, "b": 3.784, "c": 6.712, "beta": 113.46}, "sites": [["Au", "2a", 0, 0, 0], ["Sn", "4i", 0.0804, 0, 0.7071], ["Sn", "4i", 0.3541, 0, 0.7549], ["P", "4i", 0.3071, 0, 0.3266]], "relaxed_in": "r²SCAN+rVV10", "before_relaxation": {"source": "a calculated one from the Alexandria database", "space_group": "C2/m", "cell": {"a": 14.811, "b": 3.824, "c": 6.827, "beta": 112.72}, "sites": [["Au", "2a", 0, 0, 0], ["Sn", "4i", 0.0802, 0, 0.7049], ["Sn", "4i", 0.3523, 0, 0.755], ["P", "4i", 0.3077, 0, 0.3321]]}}, "values": {"formation_energy_eV_per_atom": -0.02, "energy_above_hull_meV_per_atom": 63, "cohesive_energy_eV_per_atom": 3.56, "band_gap_eV": 0.0, "states_at_fermi_level_per_eV_per_atom": 0.28, "unenhanced_sommerfeld_coefficient_mJ_per_K2_per_mol_of_atoms": 0.67, "density_g_per_cm3": 7.12, "volume_Å3_per_atom": 24.44, "magnetic_order": "none", "formation_energy_with_spin_orbit_eV_per_atom": -0.021, "band_gap_with_spin_orbit_eV": 0.0, "states_at_fermi_level_with_spin_orbit_per_eV_per_atom": 0.28, "dimensions_of_bonding": 3, "is_polar": false, "nearest_neighbours_Å": {"Sn–P": 2.58, "Au–Sn": 2.67}, "neighbours": {"Au": "6 Sn (2 at 2.67 and 4 at 2.84 Å) [octahedron, angles 84 to 96°]", "Sn1": "2 P at 2.58 Å, 1 Au at 2.67 Å and 1 Sn at 2.84 Å", "Sn2": "3 P (1 at 2.68 and 2 at 2.91 Å) and 2 Au at 2.84 Å [SnP₃, with angles of 81 and 87°]", "P": "5 Sn (2 at 2.58, 1 at 2.68 and 2 at 2.91 Å) [PSn₅ square pyramid]"}, "shortest_distances_of_other_pairs_Å": {"Au–Au": 3.78}, "lowest_mixture_of_other_formulas": [{"formula": "SnP", "space_group": "P-3", "share_of_atoms": 0.571, "formation_energy_eV_per_atom": -0.064, "structure_is_from": "our own calculations"}, {"formula": "AuSn2", "space_group": "Pbca", "share_of_atoms": 0.429, "formation_energy_eV_per_atom": -0.107, "structure_is_from": "the Materials Project"}], "energy_above_that_mixture_meV_per_atom": 63}, "notes_on_the_results": {"notes": ["Through its 2 P, Sn1 shares an edge with 1 Sn, and corners with 6 Sn (Sn–P–Sn 94 to 164°). Through its 3 P, Sn2 shares edges with 3 Sn, and corners with 6 Sn (Sn–P–Sn 81 to 164°). That count leaves out Au.", "No moments survive from a start with parallel spins."], "on_the_method": {"known_error": "On compounds with a large volume per atom in our tests, it missed measured formation enthalpies by 0.06 eV per atom and volumes by 1.7% on average. Its competing phases and elements may have used any of our builds. Put on one zero, their energies agreed within 0.13 meV per atom in nine of ten, but about one magnetic run in fifty ended in another state."}}, "run_times": {"relaxation_and_ground_state": ["The learned potential PET-MAD, first guess at the structure, which DFT may not use (7 atoms): 11 s on 4 vCPUs (AMD EPYC).", "r²SCAN+rVV10 single point, 2 runs (7 atoms): 12 s (200 k-points, light settings) and 17 s (60 k-points, spin-polarised) on 4 vCPUs (Intel Xeon).", "r²SCAN+rVV10 single point (7 atoms, 200 k-points, spin-polarised, light settings): 11 s on 16 vCPUs (Intel Xeon).", "r²SCAN+rVV10 relaxation, 3 runs (7 atoms): from 14 s (240 k-points, 6 steps) to 28 s (600 k-points, 7 steps) on 16 vCPUs, summing to 59 s.", "r²SCAN+rVV10 single point with band energies (7 atoms, 288 k-points, bands at 372 k-points): 10 s on 16 vCPUs (AMD EPYC).", "r²SCAN+rVV10 single point with density of states (7 atoms, 135 k-points, 1,080-point k-mesh for the density of states): 7 s on 16 vCPUs (Intel Xeon).", "r²SCAN+rVV10+SOC single point with density of states (7 atoms, 135 k-points, 1,080-point k-mesh for the density of states): 19 s on 16 vCPUs (AMD EPYC).", "Together these used 31 vCPU-minutes."]}}